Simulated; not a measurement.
{"formula": "CaMgGe", "space_group": "Pnma", "property": "point defect", "of": {"defect": "Ca on Mg's site"}, "method": {"name": "r²SCAN supercell at one k-point, searched from several starting structures in PBEsol, corrected for its size, and set against HSE06's band edges", "program": "VASP 6.6.1, with our DFT code for the band edges and the permittivity, and pydefect 0.10.1 for the correction", "known_error": "This sort of defect wasn't checked systematically, but donors' levels deeper than 0.1 eV were 0.4 eV from measured ones on average, and anion vacancies' 0.6 eV; formation energies were 0.5 eV off for Schottky and Frenkel pairs, nearly all in halides, and a like calculation of neutral oxygen vacancies was 0.8 eV off."}, "notes": ["Charges from +2 to −2 were calculated, in a supercell of 48 atoms whose images lie 11.2 Å apart. There, at one mean-value k-point, away from Γ, VASP relaxed 13 defect structures with PBEsol, and then, with r²SCAN, the best at each charge that the defect held. A relaxation stops, often at its first step in the second functional, once it is predicted to gain under 4 meV more in the first or 8 meV in the second, and that gain is counted. One that runs out of steps may have up to 50 meV left. The size correction (after Kumagai and Oba) uses a static permittivity of 24 to 28 by axis, from our DFT code's perturbation theory with r²SCAN. That functional gives this crystal a direct gap of only 0.28 eV, so the permittivity is a rough one, from a coarse k-mesh that avoids the points of high symmetry.", "An electron that might trap itself beside it wasn't sought. Only the nearest neighbours are listed, so longer bonds may be left out."], "caution": "The crystal's structure or ground state is in some doubt; see the notes after the results.", "values": {"host_band_gap_eV": 0.29, "stable_charges": [0], "transition_levels": [], "formation_energy_with_fermi_level_at_valence_band_top_eV": {"0": 0.34}, "formation_energy_with_fermi_level_in_mid_gap_eV": 0.34, "growth_for_these_energies": {"favours_the_defect": "most", "chemical_potentials_from_elements_at_0_K_eV": {"Ca": -0.26, "Mg": -0.07}, "in_equilibrium_with": ["solid Ca₂Ge from the Materials Project"]}, "opposite_growth": {"chemical_potentials_from_elements_at_0_K_eV": {"Ca": -0.93, "Mg": 0.0}, "in_equilibrium_with": ["solid Mg₂Ge from the Materials Project"], "adds_to_formation_energy_eV": 0.74}}, "structure": {"cell": {"a": 7.5, "b": 4.439, "c": 8.33}, "sites": [["Ca", "4c", 0.0197, 0.25, 0.1805], ["Mg", "4c", 0.1428, 0.25, 0.5634], ["Ge", "4c", 0.2691, 0.25, 0.8856]], "relaxed_in": "r²SCAN", "starting_structure": "a calculated one from the Materials Project"}, "ground_state": {"method": "r²SCAN", "program": "our DFT code", "energy_above_hull_meV_per_atom": 0, "magnetic_order": "none"}, "notes_on_the_results": {"notes": ["Aligned by the mean electrostatic potential, HSE06's valence-band top lies 0.08 eV below r²SCAN's, and its conduction-band bottom 0.02 eV above r²SCAN's, whose gap is 0.19 eV with the supercell's settings. Unless it is said below, a deep level stays put while those edges move, so its depth changes by that edge's shift.", "The defect is neutral at every Fermi level, with no level in the gap.", "At a charge of 0, it has 4 Ge at 2.85 to 2.93 Å, 2 Mg at 3.32 to 3.34 Å and 3 Ca at 3.37 to 3.43 Å, where Mg had 4 Ge at 2.75 to 2.85 Å, 2 Mg at 3.26 Å and 3 Ca at 3.31 Å.", "The remaining notes are on the crystal's structure and ground state.", "Learned potentials relaxed some other structures of this formula and put them higher, and DFT didn't calculate them, so one may still be lower.", "In r²SCAN, a gap as narrow as this crystal's is often half the real one, or less."]}, "run_times": {"this_property": ["Our DFT code, r²SCAN single point (12 atoms, 45 k-points): 7 s on 4 vCPUs (AMD EPYC).", "Our DFT code, HSE06 single point with band energies, 2 runs (12 atoms, 54 k-points, bands at 4 k-points): 96 s to 2.0 min each on 16 vCPUs (AMD EPYC).", "Our DFT code, r²SCAN single point with band energies (12 atoms, 72 k-points, bands at 4 k-points): 12 s on 4 vCPUs (AMD EPYC).", "Our DFT code, r²SCAN DFPT permittivity and Born charges with their ground state (12 atoms, 45 k-points): 3.3 min on 16 vCPUs (AMD EPYC).", "Our DFT code, r²SCAN DFPT Γ-point phonons with their ground state (12 atoms, 45 k-points): 9.2 min on 16 vCPUs (AMD EPYC).", "pydefect, finite-size charge corrections, 12 runs: 2 to 3 s each on 4 vCPUs (AMD EPYC), summing to 28 s.", "Its runs, timed or not, include those on the perfect crystal, and any on an element, but not those behind its hull of competing phases."]}}